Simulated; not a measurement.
{"formula": "PbSe", "space_group": "Cmcm", "property": "pair of antisites", "of": {"defect": "Pb and Se on each other's sites", "charge": 0}, "method": {"name": "r²SCAN+rVV10 supercell, relaxed in a fixed cell", "program": "dft", "known_error": "It wasn't checked against measurement; in our tests larger cells changed it by up to 0.52 eV, and may change it by more where the two atoms aren't neighbours or leave their sites."}, "notes": ["Two nearby atoms of unlike elements, from among Pb and Se, were exchanged in a supercell of 60 atoms that repeats every 12.0 Å, and all atoms were relaxed in the fixed cell.", "Only the neutral defect was calculated, though in a crystal with a gap a charged one may cost less.", "The values leave out spin–orbit coupling.", "The remaining notes are on the crystal's structure and ground state.", "A real form can lie above another if it is made at high pressure or temperature. DFT can also misrank two forms, as r²SCAN puts rutile above anatase, and hcp Co above bcc.", "Without spin–orbit coupling, the gap in r²SCAN+rVV10 of a compound of Pb, Bi or Po can be far wider than the real one, as it is in PbTe and Bi₂Te₃.", "With spin–orbit coupling a gap in r²SCAN+rVV10 is usually too narrow, so it needn't be nearer the real one than the gap without."], "structure": {"cell": {"a": 4.276, "b": 11.998, "c": 4.431}, "sites": [["Pb", "4c", 0, 0.1284, 0.25], ["Se", "4c", 0, 0.3624, 0.25]], "relaxed_in": "r²SCAN+rVV10", "starting_structure": "a calculated one from the Materials Project"}, "values": {"energy_to_exchange_two_nearby_atoms_eV": 3.59}, "ground_state": {"method": "r²SCAN+rVV10", "program": "dft", "energy_above_hull_meV_per_atom": 35, "magnetic_order": "none"}, "notes_on_the_results": {"notes": ["The cheapest pair that stays exchanged is Pb–Se (3.08 Å), whose exchange takes 3.59 eV.", "The mean distance to the atoms that were nearest to each site goes from 3.03 to 3.09 Å with Se on Pb's site (4 Se and 1 Pb, which end at 2.42 to 3.67 Å) and from 3.03 to 3.16 Å with Pb on Se's site (1 Se and 4 Pb, which end at 2.63 to 3.39 Å). Those atoms are each site's nearest before the swap, and needn't be so afterwards. The only distance that shortens by 0.4 Å or more, to under 3.6 Å, is Pb–Se, from 3.08 to 2.63 Å.", "The crystal's gap in r²SCAN+rVV10 is 1.16 eV, and the swap leaves no level deep in it, and no free electrons or holes. Its empty levels lie down to about 0.1 eV under the conduction band, and its filled levels lie up to about 0.3 eV above the valence band.", "A learned potential (PET-OMat) gave DFT its first guess, and found no other low minimum by pushing the atoms around this pair, leaving aside any in which it goes back. Pb–Se (2.81 Å) doesn't count, since on relaxing one of the two atoms goes back to its own site. But the exchange of Pb–Se (2.81 Å) then leaves another defect, with an atom of Pb 2.5 Å from the nearest Pb site. That takes only about 2.6 eV, on the relaxation's k-points and with no further check, so the crystal may disorder more easily than its swap suggests. The relaxation kept any symmetry that the pair has, which may be all that stops its atoms from going back.", "The remaining notes are on the crystal's structure and ground state.", "The crystal lies 35 meV per atom above another structure of this formula, a measured one (COD 9011360) in space group Fm-3m."]}, "run_times": {"this_property": ["The learned potential PET-OMat, relaxations of a supercell with an antisite pair (60 atoms, 2 defect positions): 48 s on 16 vCPUs (AMD EPYC).", "r²SCAN+rVV10 relaxation in a fixed cell, 3 runs (60 atoms, 6 k-points): from 40 s (7 steps) to 95 s (16 steps) on 16 vCPUs, summing to 3.5 min.", "r²SCAN+rVV10 single point, 6 runs (60 atoms): from 28 s (6 k-points, spin-polarised) to 2.5 min (16 k-points) on 16 vCPUs, summing to 5.5 min.", "r²SCAN+rVV10 single point, 2 runs (4 atoms): 7 s (90 k-points) and 11 s (240 k-points) on 4 vCPUs (Intel Xeon).", "Together these used 2.6 vCPU-hours.", "Its runs, timed or not, include those on the perfect crystal."]}}